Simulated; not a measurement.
{"step": "AlH(N(CH3)2)* → AlH* + N(CH3)2*", "face": "Ni₂Al₃(10-11)", "about": "Part of a network of reactions for the thermal atomic layer deposition of Ni2Al3 on itself. The slab was cut from the crystal at rev-vdW-DF2's lattice (a = 4.023, c = 4.895 Å), and is 8.5 Å thick, with its lowest 56% of atoms held and Al outermost. In rev-vdW-DF2 it had the lowest surface energy of 27 endings of 9 low-index faces that aren't polar, each in its smallest cell, at chemical potentials midway between those of the film's equilibria with its two neighbouring solids. In rev-vdW-DF2's tests of this slab with Cl, CO and an adatom, a finer k-mesh than the energies' moved an energy of adsorption by up to 0.01 eV (0.9%), a wider cell (where the site was the same) by 0.01 eV (0.9%), and more held layers by 0.04 eV (2.9%), where the percentages are of those energies' mean size.", "method": "Plane-wave PAW DFT in our DFT code. rev-vdW-DF2 made the structures and vibrations, from starts that learned potentials proposed, and r²SCAN+rVV10, optB88-vdW and RPBE are single points on those structures. optB88-vdW is close kin to rev-vdW-DF2, so their agreement shows little, and RPBE has no dispersion, so it binds large fragments too weakly. A star marks what is adsorbed. Each fragment is alone in its cell on a clean face, where a film that grows is crowded and rough. Energies are electronic, with no zero-point energy unless they say so. The slab is Al60Ni30, with its lowest 50 atoms held, in a cell of 1.21 nm² by 25 Å, with a dipole correction. Its k-mesh is 2×2 shifted for structures and 3×3 for energies, which are extrapolated from a Gaussian smearing of 0.2 eV. Each energy had a search for lower electronic states. rev-vdW-DF2's also tested for a magnet, and the other methods have spin only where it found one. Wavenumbers are with the slab held still, so by the reduced mass the stretch of a bond to one of its atoms is too low, by up to about half where that atom is much the lighter. Reactants and products are each at their lowest found, and apart, from runs that aren't among those timed here. Atoms count as bonded within 1.22 times the sum of their covalent radii plus 0.1 Å, and hollows of different stacking aren't told apart.", "search": "The learned potential PET-MAD began 18 scans and 40 guesses with the bonds half made, and refined the lowest, which it also tried at 24 other places. Another learned potential climbed from 32 copies of the lowest tops. DFT tried 2 of the lowest paths, and a lower one may exist. Moves between sites and conformers are taken to be faster than the step. One calculator jumped between all these structures, which is the likely cause of any warning on its trajectory's energy.", "known_errors": ["Against 15 barriers of small molecules on Ru, Rh, Ir and NiAl, derived from measurements (three are those of functionals that match molecular beams, one of them RPBE), the mean absolute error was 0.41 eV (46% of the mean size) in rev-vdW-DF2, 0.50 (55%) in r²SCAN+rVV10, 0.35 (39%) in optB88-vdW and 0.16 (18%) in RPBE. On average rev-vdW-DF2 put the 7 from the gas 0.56 eV (77%) too low, the 5 splittings on the surface 0.29 eV (31%) too low and the 3 recombinations 0.28 eV (22%) too high. In rev-vdW-DF2, 29 differences between them of over 0.2 eV (0.87 on average) were 58% off, and 86% had the right sign. So rev-vdW-DF2 missed our pass mark (0.2 eV and 25%, with differences under 50% off and 85% right in sign). RPBE met it. Trends between faces are barely tested. No measured case had a halogen, a precursor or a large ligand, or was on Mo or a silicide.", "In all 26 whole reactions that were checked against tabulated enthalpies (of metal halides, carbonyls and RuO₄), all four methods put the way from the gaseous precursor to the film too far uphill, by a mean 1.6 to 1.9 eV a molecule (47% to 57% of the mean size). Their spread doesn't show this error, and how it's shared among the steps is unknown.", "A random 162 steps were searched again on PET-MAD alone, about three times as hard and from another seed. In rev-vdW-DF2 its top was over 0.1 eV lower (about 14% of a typical barrier) in 24, and that much higher in 11. Only 10 of the lower ones were converged saddles that lead to the products, and those were at most 0.5 eV lower.", "As a test of the program alone, VASP made r²SCAN+rVV10 single points on the same structures for 1099 steps of smaller fragments without spin. Its barriers differed from our DFT code's by a mean 0.004 eV (0.6% of their mean size), and by at most 0.03."], "outcome": "The top is a saddle that was converged on DFT's forces, with a negative curvature along its mode. DFT relaxations from its two sides gave the structures before and after it. Those could stop at 0.05 eV/Å, so either may be a shelf and no true minimum.", "top_above_the_reactants_eV": {"rev-vdW-DF2": 0.67, "r²SCAN+rVV10": 0.78, "optB88-vdW": 0.66, "RPBE": 0.62, "range": "0.16 eV, 23% of their mean size (0.12 eV without RPBE)"}, "reaction_energy_eV": {"rev-vdW-DF2": -0.21, "r²SCAN+rVV10": -0.19, "optB88-vdW": -0.21, "RPBE": -0.34, "range": "0.15 eV, 63% of their mean size (0.02 eV without RPBE)", "signs": "agree"}, "rates": {"about": "By transition-state theory, at kT/h over the highest in free energy of the top and the two sides, with no tunnelling, diffusion or count of equivalent paths. Where two fragments meet, a constant is per site, and is to be multiplied by both coverages. The adsorbate's atoms vibrate harmonically on a rigid slab, with imaginary modes and those under 50 cm⁻¹ raised to that, which understates the entropy of what is loosely bound.", "°C": [200, 300, 400], "forward": {"rev-vdW-DF2_zero_point_change_to_the_top_eV": -0.05, "rev-vdW-DF2_prefactor_over_the_top_at_300_°C_per_s": "9.7e+12", "log10_rate_constant_per_s": {"rev-vdW-DF2": [6.3, 7.5, 8.4], "r²SCAN+rVV10": [5.2, 6.6, 7.6], "optB88-vdW": [6.5, 7.7, 8.5], "RPBE": [6.9, 8.0, 8.8], "range": [1.7, 1.4, 1.2], "range_without_RPBE": [1.3, 1.1, 0.9]}}, "backward": {"rev-vdW-DF2_zero_point_change_to_the_top_eV": -0.03, "rev-vdW-DF2_prefactor_over_the_top_at_300_°C_per_s": "1.1e+13", "log10_rate_constant_per_s": {"rev-vdW-DF2": [3.9, 5.5, 6.7], "r²SCAN+rVV10": [3.0, 4.8, 6.1], "optB88-vdW": [4.1, 5.7, 6.8], "RPBE": [3.1, 4.9, 6.1], "range": [1.1, 0.9, 0.7], "range_without_RPBE": [1.1, 0.9, 0.7]}}}, "in_rev-vdW-DF2": {"apart": {"AlH(N(CH3)2)*": "Al to 4 Al; N to 1 Al", "AlH*": "Al to 4 Al", "N(CH3)2*": "N to 2 Al"}, "along_the_path": {"before": {"eV_against_the_top_on_the_structures_mesh": -0.7, "parting_Al1–N6_Å": 2.0, "bonded": "Al to 4 Al; N to 1 Al"}, "top": {"eV_against_the_top_on_the_structures_mesh": 0.0, "parting_Al1–N6_Å": 2.92, "bonded": "Al to 4 Al; N to 1 Al"}, "after": {"eV_against_the_top_on_the_structures_mesh": -0.64, "parting_Al1–N6_Å": 3.63, "bonded": "Al to 4 Al; N to 2 Al"}}, "at_the_top": {"bonds_to_the_slab_Å": {"Al1–Al(s)": [2.54, 2.64, 2.68, 2.77], "N6–Al(s)": [1.9]}, "own_bonds_Å": {"C2–N6": 1.46, "N6–C7": 1.45, "Al1–H11": 1.6}, "bader_charge_e": "not given, as its basins were doubtful", "work_function_eV": {"clean": 3.87, "with_it": 4.03}, "largest_move_of_a_slab_atom_Å": 0.47, "wavenumbers_cm-1": "146i 82 119 128 166 177 211 243 255 274 294 347 474 507 929 1030 1060 1108 1125 1211 1377 1391 1398 1413 1433 1453 1825 2844 2857 2891 2900 2903 2949", "structure_Å": "Al1 0.00 0.00 1.91; C2 2.81 1.47 2.86; H3 3.65 2.11 3.22; H4 2.32 1.05 3.76; H5 3.24 0.63 2.29; N6 1.87 2.24 2.05; C7 1.31 3.32 2.84; H8 0.54 3.87 2.27; H9 0.81 2.93 3.75; H10 2.09 4.04 3.16; H11 0.11 0.19 3.50; Al(s) 1.71 -0.82 0.01; Al(s) -1.50 1.13 0.06; Al(s) 1.23 1.89 0.30; Al(s) -0.97 -1.62 0.21"}}, "run_times": ["a search for a fragment's poses with the learned potential PET-MAD (101 atoms): 613 s on 16 vCPUs (AMD EPYC).", "a search for a step's saddles with the learned potential PET-MAD (101 atoms): 1,254 s on 16 vCPUs (AMD EPYC).", "rev-vdW-DF2 search for a saddle and its ends in our DFT code, with the learned potential PET-MAD choosing the steps (101 atoms): 549 s on 16 vCPUs (AMD EPYC).", "rev-vdW-DF2 relaxation of a slab in our DFT code (90 atoms): 31 s on 16 vCPUs (AMD EPYC).", "rev-vdW-DF2 single point on a slab in our DFT code, with a search for lower electronic states, 3 runs (90 to 101 atoms): 43 to 650 s each on 16 vCPUs (Intel Xeon).", "r²SCAN+rVV10 single point on a slab in our DFT code, with a search for lower electronic states, 2 runs (90 to 101 atoms): 135 to 257 s each on 16 vCPUs (AMD EPYC, Intel Xeon).", "optB88-vdW single point on a slab in our DFT code, with a search for lower electronic states, 2 runs (90 to 101 atoms): 32 to 60 s each on 16 vCPUs (AMD EPYC, Intel Xeon).", "RPBE single point on a slab in our DFT code, with a search for lower electronic states, 2 runs (90 to 101 atoms): 35 to 42 s each on 16 vCPUs (AMD EPYC).", "searches for saddles and their ends with a learned potential, and not DFT (101 atoms): 22 s on one shared H100.", "rev-vdW-DF2 force constants of an adsorbate by finite differences in our DFT code, 2 runs (101 atoms): 687 to 918 s each on 16 vCPUs (Intel Xeon)."]}